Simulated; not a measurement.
{"formula": "C11H23Cl2NSi2Ti", "space_group": "P-1", "property": "relaxed structure and formation energy", "method": {"name": "r²SCAN+rVV10", "program": "dft", "known_error": "On molecular and organic crystals with hydrogen in our tests, none with a Hubbard U, it put 14 formation energies 0.1 eV per atom below their measured enthalpies, and made volumes 5% too small, on average. Its competing phases and elements may have used any of our builds. Put on one zero, their energies agreed within 0.13 meV per atom in nine of ten, but about one magnetic run in fifty ended in another state."}, "notes": ["The hull is built from a list of measured and predicted phases of these elements, in the same method. Most of those were relaxed by a learned potential and then loosely by DFT, which in a few left the potential's cell as it was.", "In our tests the cohesive energies of 22 transition metals missed by 0.4 eV per atom on average, and a compound carries its elements' errors in proportion.", "The formation energy leaves out zero-point energy, which matters with so much hydrogen.", "The cohesive energy is relative to free atoms, and not to free molecules.", "An organic compound can lie far above the hull and still keep, since its bonds change only over high barriers.", "The groups are judged by their atoms' distances, and leave out bonds to metals.", "A label such as H1 counts that element's sites, in the structure's order.", "Our list of phases has no other structure of this formula, so none was compared.", "In a crystal of molecules, the gap in r²SCAN+rVV10 was typically 35 to 45% narrower than by G₀W₀ in our tests."], "structure": {"cell": {"a": 6.684, "b": 8.711, "c": 13.922, "alpha": 83.97, "beta": 86.74, "gamma": 80.72}, "sites": [["N", "2i", 0.1914, 0.2973, 0.2735], ["H", "2i", 0.005, 0.1355, 0.4628], ["H", "2i", 0.0789, 0.3085, 0.4936], ["H", "2i", 0.1295, 0.2435, 0.9401], ["H", "2i", 0.1622, 0.3062, 0.6852], ["H", "2i", 0.1829, 0.4897, 0.6212], ["H", "2i", 0.1627, 0.587, 0.1029], ["H", "2i", 0.159, 0.9474, 0.022], ["H", "2i", 0.1909, 0.7355, 0.1759], ["H", "2i", 0.2044, 0.1258, 0.5426], ["H", "2i", 0.2359, 0.4564, 0.7451], ["H", "2i", 0.2545, 0.5022, 0.4518], ["H", "2i", 0.2049, 0.6881, 0.388], ["H", "2i", 0.2773, 0.9147, 0.322], ["H", "2i", 0.3702, 0.7002, 0.6736], ["H", "2i", 0.3811, 0.3873, 0.0292], ["H", "2i", 0.3255, 0.859, 0.5854], ["H", "2i", 0.395, 0.5824, 0.159], ["H", "2i", 0.435, 0.5652, 0.3648], ["H", "2i", 0.4273, 0.9096, 0.1601], ["H", "2i", 0.4271, 0.8206, 0.837], ["H", "2i", 0.4344, 0.9082, 0.4198], ["H", "2i", 0.4442, 0.6752, 0.5517], ["H", "2i", 0.5311, 0.9521, 0.3021], ["Ti", "2i", 0.1198, 0.2064, 0.1659], ["Si", "2i", 0.1386, 0.5025, 0.2815], ["Si", "2i", 0.3184, 0.1801, 0.3706], ["C", "2i", 0.1372, 0.4323, 0.6908], ["C", "2i", 0.1358, 0.189, 0.4775], ["C", "2i", 0.2285, 0.19, 0.997], ["C", "2i", 0.2297, 0.6102, 0.1684], ["C", "2i", 0.2427, 0.0358, 0.04], ["C", "2i", 0.2732, 0.5668, 0.3812], ["C", "2i", 0.3616, 0.2664, 0.0443], ["C", "2i", 0.3947, 0.9698, 0.3491], ["C", "2i", 0.3846, 0.0158, 0.1139], ["C", "2i", 0.4346, 0.7555, 0.6074], ["C", "2i", 0.461, 0.1574, 0.1155], ["Cl", "2i", 0.062, 0.9847, 0.7715], ["Cl", "2i", 0.1383, 0.6179, 0.8985]], "relaxed_in": "r²SCAN+rVV10", "before_relaxation": {"source": "a measured one from the Crystallography Open Database", "space_group": "P-1", "cell": {"a": 6.774, "b": 8.831, "c": 14.27, "alpha": 85.13, "beta": 88.02, "gamma": 80.67}, "sites": [["N", "2i", 0.1947, 0.2966, 0.2695], ["H", "2i", 0.021, 0.16, 0.454], ["H", "2i", 0.111, 0.304, 0.483], ["H", "2i", 0.143, 0.23, 0.947], ["H", "2i", 0.157, 0.328, 0.695], ["H", "2i", 0.167, 0.487, 0.636], ["H", "2i", 0.171, 0.574, 0.117], ["H", "2i", 0.174, 0.96, 0.022], ["H", "2i", 0.197, 0.713, 0.176], ["H", "2i", 0.205, 0.135, 0.522], ["H", "2i", 0.207, 0.469, 0.746], ["H", "2i", 0.232, 0.515, 0.437], ["H", "2i", 0.236, 0.676, 0.379], ["H", "2i", 0.264, 0.932, 0.332], ["H", "2i", 0.346, 0.778, 0.665], ["H", "2i", 0.376, 0.374, 0.032], ["H", "2i", 0.376, 0.822, 0.556], ["H", "2i", 0.377, 0.576, 0.166], ["H", "2i", 0.416, 0.539, 0.369], ["H", "2i", 0.427, 0.931, 0.154], ["H", "2i", 0.438, 0.817, 0.846], ["H", "2i", 0.447, 0.917, 0.401], ["H", "2i", 0.455, 0.653, 0.6], ["H", "2i", 0.477, 0.96, 0.292], ["Ti", "2i", 0.1263, 0.2077, 0.1624], ["Si", "2i", 0.1435, 0.499, 0.2789], ["Si", "2i", 0.3179, 0.181, 0.3654], ["C", "2i", 0.13, 0.4387, 0.6966], ["C", "2i", 0.143, 0.1968, 0.4683], ["C", "2i", 0.229, 0.187, 0.9991], ["C", "2i", 0.233, 0.6026, 0.1717], ["C", "2i", 0.246, 0.04, 0.0399], ["C", "2i", 0.272, 0.5649, 0.3778], ["C", "2i", 0.36, 0.2671, 0.0455], ["C", "2i", 0.385, 0.9725, 0.3454], ["C", "2i", 0.387, 0.023, 0.1121], ["C", "2i", 0.435, 0.7611, 0.6109], ["C", "2i", 0.4599, 0.1627, 0.1132], ["Cl", "2i", 0.0529, 0.9798, 0.7822], ["Cl", "2i", 0.1284, 0.6196, 0.9008]]}}, "values": {"formation_energy_eV_per_atom": -0.34, "energy_above_hull_meV_per_atom": 78, "cohesive_energy_eV_per_atom": 4.35, "band_gap_eV": 2.41, "gap_is_direct": false, "least_direct_gap_eV": 2.43, "density_g_per_cm3": 1.44, "volume_Å3_per_atom": 9.94, "magnetic_order": "none", "covalent_groups_of_non_metals_per_formula_unit": {"C6H18NSi2": 1, "C5H5": 1}, "dimensions_of_bonding": 0, "is_polar": false, "nearest_neighbours_Å": {"H–C": 1.08, "N–Si": 1.78, "N–Ti": 1.88, "Ti–Cl": 2.27}, "neighbours": {"N": "2 Si at 1.78 Å and 1 Ti at 1.88 Å", "H1, H2, H3, H4, H5, H6, H7, H8, H9, H10, H11, H12, H13, H14, H15, H16, H17, H18, H19, H20, H21, H22 and H23": "1 C at 1.08 to 1.10 Å", "Ti": "1 N at 1.88 Å, 2 Cl at 2.27 and 2.29 Å and 5 C at 2.33 to 2.44 Å", "Si1 and Si2": "1 N at 1.78 Å and 3 C at 1.87 to 1.88 Å [SiNC₃ tetrahedron, angles 103 to 114°]", "C1, C2, C4, C6, C8 and C10": "3 H at 1.09 to 1.10 Å and 1 Si at 1.87 to 1.88 Å", "C3, C5, C7, C9 and C11": "1 H at 1.08 Å, 2 C at 1.40 to 1.42 Å (C–C–C 107 to 108°) and 1 Ti at 2.33 to 2.44 Å", "Cl1 and Cl2": "1 Ti at 2.27 to 2.29 Å"}, "shortest_distances_of_other_pairs_Å": {"Si–Si": 3.04, "Ti–Si": 3.18}, "lowest_mixture_of_other_formulas": [{"formula": "CH4", "space_group": "I-43m", "share_of_atoms": 0.719, "formation_energy_eV_per_atom": -0.258, "structure_is_from": "the Materials Project"}, {"formula": "C", "share_of_atoms": 0.094}, {"formula": "Ti6CCl14", "space_group": "Cmce", "share_of_atoms": 0.075, "formation_energy_eV_per_atom": -1.951, "structure_is_from": "the Materials Project"}, {"formula": "SiC", "space_group": "P6_3mc", "share_of_atoms": 0.067, "formation_energy_eV_per_atom": -0.324, "structure_is_from": "the Materials Project"}, {"formula": "Si3N4", "space_group": "P6_3/m", "share_of_atoms": 0.038, "formation_energy_eV_per_atom": -1.343, "structure_is_from": "the Materials Project"}, {"formula": "Ti6CN5", "space_group": "C2/m", "share_of_atoms": 0.007, "formation_energy_eV_per_atom": -1.878, "structure_is_from": "Alexandria"}], "energy_above_that_mixture_meV_per_atom": 78}, "measured": ["Measured at an unlisted temperature: a = 6.774 Å, b = 8.831 Å, c = 14.270 Å, α = 85.13°, β = 88.02° and γ = 80.67° (Laurent and Legros, Acta Crystallographica C, 1993; COD 2001884). The relaxed volume is 5.3% smaller. In the measured cell, the relaxed fractional coordinates put every atom but H within 0.17 Å of its measured place, and every H within 0.71 Å. A measured place of H is often rough, above all where it was found with X-rays, which hardly see H and put it too near the atom that it is bonded to."], "notes_on_the_results": {"notes": ["DFT reaches this structure both by itself and after a learned potential has taken the relaxation's first steps. No distortion of lower symmetry was looked for, except any that an order of spins or orbitals brings, so the crystal may be unstable against one.", "Its volume ends 5% smaller than in the measured structure from which it began. The calculation leaves out thermal and zero-point expansion.", "Through its 1 N, 5 C and 2 Cl, Ti shares corners with 2 Si. Through its 1 N and 3 C, each Si shares corners with 1 Ti and 1 Si (Si–N–Si 117°).", "The strongest bonds, judged by their lengths, form separate TiSi₂C₁₁NH₂₃Cl₂ groups, and the shortest contact between those is H–H at 2.20 Å. Between atoms other than H it is C–C at 3.20 Å.", "The formation energy is relative to N₂ molecules, H₂ molecules, ω-Ti (lower in r²SCAN+rVV10 than its usual form), diamond Si, graphite and Cl₂ molecules.", "No moments survive from a start with parallel spins.", "The band gap is indirect, from Γ to the zone-boundary point k = (0.5, 0.5, 0). The least direct gap lies at the zone-boundary point k = (0, 0.5, 0). Here k is in the reciprocal axes of the conventional cell."]}, "run_times": {"relaxation_and_ground_state": ["The learned potential PET-MAD, first guess at the structure, which DFT may not use (80 atoms): 89 s on 4 vCPUs (AMD EPYC).", "r²SCAN+rVV10 single point, 2 runs (80 atoms, 18 k-points, spin-polarised): 33 to 48 s each on 16 vCPUs (Intel Xeon).", "r²SCAN+rVV10 relaxation, 4 runs (80 atoms): from 20 s (12 k-points, 6 steps) to 30 s (18 k-points, 10 steps) on 16 vCPUs (AMD EPYC), summing to 1.8 min.", "r²SCAN+rVV10 single point with band energies, 3 runs (80 atoms, 18 k-points): from 14 s (bands at 15 k-points) to 62 s (bands at 59 k-points) on 16 vCPUs, summing to 1.9 min.", "Together these used 87 vCPU-minutes."]}}